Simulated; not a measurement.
{"formula": "Ca2PtSi3", "space_group": "Fmmm", "property": "orbital make-up of the electronic states", "method": {"name": "r²SCAN, with Löwdin's projections of the states", "program": "our DFT code", "known_error": "In our tests on 61 crystals, our DFT code and VASP agreed within 0.05 eV on a centre and 1 point on a share nine times in ten, but another choice of orbitals often changes a share by 10 to 60% of itself, and typically moves a centre by 0.1 eV, or by 0.3 for an early metal's d and 0.7 for a metal's p."}, "notes": ["Our DFT code projects the states on free atoms' orbitals, made orthogonal by Löwdin's method, and our own script averages over energy, so counts and shares are approximate.", "A shell's centre is the mean energy of the middle 80% of its filled states, over all its element's atoms, and its marks are the means around their 10% and 90% points. Its count includes its share of the bonds, so a formally empty shell has one too.", "Energies are from the Fermi level, and states are counted down to −12 eV, or −17 for Si 3p. A shell may have gaps between its marks, so its centre is a mean and needn't be a level. Weight in a distant band can pull a mark far out, and the centre too.", "Densities of states are of both spins, and are converged to about 5%, except beside narrow peaks and in dips. Those at the Fermi level are averaged over about 0.1 eV, so beside a steep edge they take in its tail.", "The rest of the states lies in shells that aren't named, such as most elements' outer s, or in no orbital, as between the atoms. Most metals' empty p shells aren't projected on, so their neighbours' counts and shares take in part of that weight.", "The empty d shell of Ca is projected on for the shares, and not for the counts.", "The d shell of Ca is wide enough to take in part of the neighbours' states, so its weight at the Fermi level can be too high.", "These states are calculated without spin–orbit coupling, which would split Pt 5d."], "structure": {"cell": {"a": 8.154, "b": 8.662, "c": 14.113}, "sites": [["Ca", "8f", 0.25, 0.25, 0.25], ["Ca", "8h", 0, 0.2448, 0], ["Pt", "8i", 0, 0, 0.167], ["Si", "8i", 0, 0, 0.3335], ["Si", "16n", 0.2496, 0, 0.4163]], "relaxed_in": "r²SCAN", "starting_structure": "a calculated one from the Open Quantum Materials Database"}, "values": {"filled_shells": {"Pt 5d": {"electrons_per_atom": 9.2, "centre_eV": -3.58, "lower_mark_eV": -5.2, "upper_mark_eV": -1.8}, "Si 3p": {"electrons_per_atom": 3.3, "centre_eV": -3.06, "lower_mark_eV": -6.9, "upper_mark_eV": -0.6}}, "states_at_the_fermi_level_per_eV_per_atom": 0.33, "mean_states_per_eV_per_atom_in_ranges_from_the_fermi_level": {"−1.5 to 0 eV": 0.49, "−0.3 to 0 eV": 0.39, "0 to 0.3 eV": 0.3, "0 to 1.5 eV": 0.26}, "shares_at_the_fermi_level_percent": {"Si 3p": 53, "Ca 3d": 25, "Pt 5d": 10, "the rest": 12}, "states_at_the_fermi_level_per_eV_per_atom_of_its_element": {"Ca 3d": 0.25, "Pt 5d": 0.2, "Si 3p": 0.35}}, "ground_state": {"method": "r²SCAN", "program": "our DFT code", "energy_above_hull_meV_per_atom": 7, "magnetic_order": "none"}, "notes_on_the_results": {"notes": ["Within 1.5 eV of the Fermi level the density of states, per eV and atom and averaged over about 0.1 eV, is highest (0.63) at −1.40 eV. It stays above half of that from −2.33 to +0.08 eV, which reaches beyond those 1.5 eV. Within 1.5 eV of the Fermi level it is lowest (0.11) at +0.70 eV.", "The remaining notes are on the crystal's structure and ground state.", "The crystal lies 7 meV per atom above another structure of this formula, one built by analogy with a form of Ca₂PtGe₃, in space group P6/mmm."]}, "run_times": {"this_property": ["Our DFT code, r²SCAN single point with density of states, 2 runs (12 atoms, 7×7×7 k-mesh, 12×12×12 k-mesh for the density of states): 24 to 28 s each on 16 vCPUs (AMD EPYC).", "Of these, the runs added for the analysis of the shells (methods run: r²SCAN) used 7.5 vCPU-minutes.", "Of these, the runs added for the analysis of the Fermi level (methods run: r²SCAN) used 6.4 vCPU-minutes.", "A calculation may also rest on runs that weren't added for it."]}}